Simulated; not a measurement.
{"formula": "Ni2Si", "space_group": "Pnma", "property": "relaxed structure and ground state", "method": {"name": "B3LYP", "program": "dft", "in_general": "The crystal is relaxed with density functional theory in a plane-wave PAW code, using B3LYP, a hybrid functional that was fitted to molecules, with a fifth of exact exchange, with spin. DFT starts from a learned potential's guess (PET-MAD or PET-OMat) where that lies near the starting structure, and from the starting structure too where the guess goes far. A few collinear magnetic orders are tried wherever a moment survives, and the relaxation keeps the starting symmetry unless such an order lowers it. All this is at 0 K, for perfectly ordered crystals, without zero-point energy, spin–orbit coupling, a Hubbard U or long-range dispersion forces. Here r²SCAN relaxes each crystal first and searches its magnetic orders. B3LYP then relaxes it again on a coarser k-mesh, and its energy is corrected to the usual mesh by the change that r²SCAN shows between the two. In HSE06, where we tested it, that leaves an error of about 2 meV per atom in an insulator, and up to 20 in a metal. Where both functionals give a crystal no moments and a gap of over 0.15 eV, and r²SCAN shows that the coarser mesh displaces its structure, that is corrected in the same way.", "caveats": ["Elemental Ni's magnetic order and energy are in doubt, since its d orbitals have several states. In our tests in HSE06, a ferromagnet of lower symmetry lay 0.05 eV per atom below the cubic one that was compared."]}, "notes": ["B3LYP began from r²SCAN's result, and ran on a coarser k-mesh. Its energy is corrected to the usual mesh by the change that r²SCAN shows between the two, which in a metal leaves it uncertain by 5 to 20 meV per atom.", "Elemental Ni's magnetic order and energy are in doubt, since its d orbitals have several states. In our tests in HSE06, a ferromagnet of lower symmetry lay 0.05 eV per atom below the cubic one that was compared."], "structure": {"cell": {"a": 5.384, "b": 3.63, "c": 6.931}, "sites": [["Ni", "4c", 0.0357, 0.25, 0.1818], ["Ni", "4c", 0.1532, 0.25, 0.5626], ["Si", "4c", 0.237, 0.25, 0.8795]], "relaxed_in": "B3LYP", "starting_structure": "a measured one from the Crystallography Open Database", "before_relaxation": {"space_group": "Pnma", "cell": {"a": 4.99, "b": 3.72, "c": 7.06}, "sites": [["Ni", "4c", 0.042, 0.25, 0.203], ["Ni", "4c", 0.175, 0.25, 0.563], ["Si", "4c", 0.237, 0.25, 0.886]]}}, "values": {"volume_Å3_per_atom": 11.29, "density_g_per_cm3": 7.13, "formation_energy_eV_per_atom": -0.438, "band_gap_eV": 0.0, "magnetic_order": "none"}, "measured": ["Measured at an unlisted temperature: a = 4.990 Å, b = 3.720 Å and c = 7.060 Å (Toman, Acta Crystallographica 5, 329, 1952; COD 2310985). The relaxed volume is 3.4% larger. In the measured cell, the relaxed fractional coordinates put every atom within 0.16 Å of its measured place."], "notes_on_the_results": {"notes": ["Relaxed Ni₂Si: space group Pnma, 12 atoms in the primitive cell, 11.29 Å³ per atom, 7.13 g/cm³", "Neighbours: Ni1 has 5 Si (1 at 2.36, 2 at 2.37 and 2 at 2.58 Å) and 8 Ni at 2.60 to 2.85 Å. Ni2 has 4 Si (1 at 2.24, 1 at 2.28 and 2 at 2.29 Å) and 8 Ni at 2.60 to 2.73 Å [distorted cuboctahedron]. Si has 9 Ni at 2.24 to 2.58 Å. The shortest Si–Si distance is 3.24 Å.", "Formation energy: −0.438 eV per atom, from ferromagnetic fcc Ni (space group Fm-3m) and Si (space group Fd-3m).", "Magnetism: no moments. No lower state with moments came from a search in r²SCAN, or from a start with high spins in B3LYP.", "r²SCAN had relaxed the crystal to 10.65 Å³ per atom.", "Band gap (B3LYP): none, so it is a metal."]}, "run_times": {"this_calculation": ["r²SCAN single point, 7 runs (12 atoms): from 7 s (108 k-points) to 64 s (240 k-points, spin-polarised, light settings) on 4 vCPUs, summing to 3.8 min.", "r²SCAN relaxation (12 atoms, 288 k-points, 6 steps): 31 s on 16 vCPUs (AMD EPYC).", "B3LYP single point, 3 runs (12 atoms, 108 k-points): from 63 s to 7.8 min (spin-polarised) on 16 vCPUs, summing to 16 min.", "B3LYP relaxation, 2 runs (12 atoms, 108 k-points): 78 s (2 steps) and 13 min (7 steps) on 16 vCPUs (AMD EPYC).", "Together these used 8.5 vCPU-hours."]}}